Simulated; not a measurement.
{"formula": "BiP3O9", "space_group": "C222_1", "property": "effective masses", "method": {"name": "r²SCAN without spin–orbit coupling or phonons, as the bare bands' conductivity masses, averaged over each edge's carriers at 300 K", "program": "The DFT code and BoltzTraP2 26.3.1"}, "notes": ["A carrier's mass is the harmonic mean over directions.", "The distance to the next band is the least at one k-point, among the states within 0.1 eV of the edge.", "Spin–orbit coupling on its heavy atoms can change the masses markedly.", "Coordinates of k are in the reciprocal axes of the conventional cell.", "The remaining notes are on the crystal's structure and ground state.", "With spin–orbit coupling a gap in r²SCAN is usually too narrow, so it needn't be nearer the real one than the gap without."], "caution": "Some of these results are doubtful; see the notes after them.", "values": {"electron_mass_mₑ": 1.3, "electron_masses_by_direction_mₑ": {"along c": 0.49, "along a": 4.4, "along b": 7.7}, "electron_density_of_states_mass_mₑ": 5.7, "effective_density_of_conduction_states_at_300_K_per_cm3": 3.4e+20, "conduction_bottom_at": "near k = (0.5, 0.5, 0.41)", "distance_to_the_next_conduction_band_eV": 0.0, "hole_mass_mₑ": 9.0, "hole_masses_by_direction_mₑ": {"along a": 5.8, "along b": 8.2, "along c": 24}, "hole_density_of_states_mass_mₑ": 19, "effective_density_of_valence_states_at_300_K_per_cm3": 2.1e+21, "valence_top_at": "near k = (0, 0.4, 0.5)", "distance_to_the_next_valence_band_eV": 0.0}, "structure": {"cell": {"a": 8.614, "b": 11.151, "c": 7.241}, "sites": [["Bi", "4a", 0.1401, 0, 0], ["P", "4a", 0.7451, 0, 0], ["P", "8c", 0.0101, 0.3246, 0.4542], ["O", "4b", 0, 0.378, 0.25], ["O", "8c", 0.0181, 0.1942, 0.041], ["O", "8c", 0.1336, 0.3914, 0.9511], ["O", "8c", 0.1562, 0.3713, 0.5387], ["O", "8c", 0.1616, 0.0238, 0.6711]], "relaxed_in": "r²SCAN", "starting_structure": "a calculated one from the Alexandria database"}, "ground_state": {"method": "r²SCAN", "program": "dft", "energy_above_hull_meV_per_atom": 6, "magnetic_order": "none"}, "notes_on_the_results": {"notes": ["HSE06 puts the valence top near k = (0, 0.67, 0.33), so the holes' masses may differ from these.", "A check of the slopes at some points suggests that the interpolation makes the electrons about 7% too light.", "The remaining notes are on the crystal's structure and ground state.", "The crystal lies 6 meV per atom above another structure of this formula, a measured one (COD 2106720) in space group P2_1/c.", "Without spin–orbit coupling, a wide gap in r²SCAN of an oxide of Bi is typically within about 10% of the measured edge of absorption."], "on_the_method": {"known_error": "We have no test on bands as narrow as its holes', whose masses depend strongly on the functional, and whose real carriers often hop as small polarons."}}, "run_times": {"this_property": ["r²SCAN single point with band energies, 6 runs (26 atoms, 32 k-points): from 14 s (bands at 36 k-points) to 75 s (bands at 320 k-points) on 16 vCPUs (AMD EPYC), summing to 4.9 min.", "r²SCAN single point with band energies (26 atoms, 32 k-points, bands at 2 k-points): 15 s on 4 vCPUs (AMD EPYC).", "BoltzTraP2, band interpolation and Boltzmann transport (26 atoms, 8 bands, 719 irreducible k-points): 15 s on 4 vCPUs (Intel Xeon).", "Together these used 80 vCPU-minutes."]}}